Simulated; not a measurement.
{"formula": "CuScZrS4", "space_group": "Imma", "property": "a calculation that gave no result", "of": {"calculation": "band gap's change with temperature"}, "method": {"name": "the non-adiabatic theory of Allen, Heine and Cardona, with r²SCAN's electrons and harmonic phonons from displaced atoms in a supercell", "program": "dft"}, "notes": ["The remaining notes are on the crystal's structure and ground state.", "r²SCAN puts Cu's and Ag's filled d levels too high, so such a compound's gap is typically 0.6 to 1.1 eV too narrow, and can close."], "structure": {"cell": {"a": 7.382, "b": 7.361, "c": 10.425}, "sites": [["Cu", "4e", 0, 0.25, 0.6205], ["Sc", "4a", 0, 0, 0], ["Zr", "4c", 0.25, 0.25, 0.25], ["S", "8h", 0, 0.0054, 0.2487], ["S", "8i", 0.2434, 0.25, 0.0048]], "relaxed_in": "r²SCAN", "starting_structure": "a calculated one from the Alexandria database"}, "ground_state": {"method": "r²SCAN", "program": "dft", "energy_above_hull_meV_per_atom": 0, "magnetic_order": "none"}, "notes_on_the_results": {"notes": ["The long polar waves need the crystal's Born charges, which couldn't be had. In r²SCAN the crystal has no gap, or almost none, and so no permittivity."]}, "run_times": {"this_calculation": ["r²SCAN single point (14 atoms, 5×5×5 k-mesh): 17 s on 4 vCPUs (Intel Xeon).", "r²SCAN single point, 7 runs (14 atoms, 300 k-points): 7 to 22 s each on 16 vCPUs (Intel Xeon), summing to 73 s.", "The learned potential PET-OMAD, relaxation, and quasi-harmonic phonons in supercells (14-atom unit cell): 2.8 min on 4 vCPUs (AMD EPYC).", "r²SCAN single point with band energies, 7 runs (14 atoms): from 8 s (72 k-points, bands at 91 k-points) to 19 s (192 k-points, bands at 153 k-points) on 16 vCPUs (Intel Xeon), summing to 1.8 min.", "The learned potential PET-MAD, relaxation, and quasi-harmonic phonons in supercells (14-atom unit cell): 3.4 min on 4 vCPUs (AMD EPYC).", "Together these used 74 vCPU-minutes."]}}